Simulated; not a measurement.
{"formula": "Li2CaHfF8", "space_group": "I-4", "property": "Pockels effect", "method": {"name": "r²SCAN perturbation theory for χ⁽²⁾, the Raman tensors, the Born charges and the vibrations at Γ, in a clamped cell at 0 K and at low optical frequency", "program": "The DFT code, with our own scripts for combining those by Veithen, Gonze and Ghosez's formula", "known_error": "In our tests on ten bulk crystals with gaps over 1.5 eV in r²SCAN, a main entry was typically 16% from the measured one and 0.6 to 1.3 times it, but three or four times off against films of AlN and GaN, and other entries were rougher."}, "notes": ["r is in Voigt's notation, with x, y and z along a, b and c. Symmetry gives the entries that aren't listed, and all change sign in the inverted crystal.", "Each largest value is over all polarisations of the light and directions of the field. The field's sense, which isn't given, is the one that makes r positive, and its parts' signs follow that.", "A field E changes the refractive index n by −n³rE/2.", "The values leave out spin–orbit coupling.", "The remaining notes are on the crystal's structure and ground state.", "The gap of a halide in r²SCAN is typically 25 to 35% too narrow, by our tests."], "structure": {"cell": {"a": 5.089, "c": 10.495}, "sites": [["Li", "2a", 0, 0, 0], ["Li", "2c", 0, 0.5, 0.25], ["Ca", "2b", 0, 0, 0.5], ["Hf", "2d", 0, 0.5, 0.75], ["F", "8g", 0.1468, 0.2874, 0.9112], ["F", "8g", 0.1843, 0.7856, 0.3203]], "relaxed_in": "r²SCAN", "starting_structure": "a measured one from the Crystallography Open Database"}, "values": {"largest_r_pm_per_V": 0.82, "largest_n3r_pm_per_V": 2.77, "largest_n3r_over_the_permittivity_along_the_field_pm_per_V": 0.37, "of_the_largest_r": {"light_polarised": "at θ = 47° from z and φ = 19° from x", "field": "at θ = 75° from z and φ = −30° from x", "electrons_part_pm_per_V": 0.13, "ions_part_pm_per_V": 0.69, "clamped_permittivity_along_the_field": 7.58, "vibrations_that_give_most": [{"frequency_cm-1": 181, "part_pm_per_V": 0.25, "kinetic_energy": "70% on F and 21% on Hf"}, {"frequency_cm-1": 120, "part_pm_per_V": 0.18, "kinetic_energy": "88% on F"}, {"frequency_cm-1": 448, "part_pm_per_V": 0.15, "kinetic_energy": "84% on Li and 15% on F"}]}, "r_pm_per_V": {"r51": 0.78, "r13": 0.32, "r63": 0.24, "r41": -0.16}, "electrons_parts_pm_per_V": {"r51": 0.13, "r13": 0.13, "r63": 0.05, "r41": 0.05}, "ions_parts_pm_per_V": {"r51": 0.65, "r13": 0.18, "r63": 0.19, "r41": -0.21}, "refractive_indices_for_light_polarised": {"across c": 1.489, "along c": 1.51}}, "ground_state": {"method": "r²SCAN", "program": "dft", "energy_above_hull_meV_per_atom": 0, "magnetic_order": "none"}, "notes_on_the_results": {"notes": ["The electrons' response keeps r²SCAN's own gap, which is about 7.8 eV on its k-mesh, though a mesh can miss the band edges. The cell is clamped, as above its acoustic resonances, so the part that a piezoelectric strain adds is left out.", "The product n³r is largest for about the same light and field as r.", "The ratio of n³r to the clamped permittivity along the field is largest for about the same light and field as r."]}, "run_times": {"this_property": ["r²SCAN DFPT Raman tensors and χ⁽²⁾ with their ground state (12 atoms, 3×3×3 k-mesh, 4×4×4 k-mesh for the density and further k-points of its own for the field's response): 15 s on 16 vCPUs (AMD EPYC).", "r²SCAN DFPT Γ-point phonons, permittivity and Born charges with their ground state (12 atoms, 75 k-points, further k-points of its own for the field's response): 18 s on 16 vCPUs (AMD EPYC).", "Together these used 8.8 vCPU-minutes."]}}